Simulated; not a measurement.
{"series": "RuCl(CO)2* → Ru(CO)2* + Cl*, on the clean faces of conductors", "what_changes": "the face", "about": "These values are gathered from the members' own records, and the series may have further members that aren't given here. A pair of members is compared in the methods that have both. The methods disagree on it if two put it in opposite orders, each by more than any stated margin, and it's otherwise too close to tell if one is within that margin. Signs are counted likewise. A percentage is null where the mean size is within the margin. Agreement between methods doesn't show that they're right.", "quantities": [{"quantity": "the reaction's energy, in eV", "methods_and_checks": ["Plane-wave PAW DFT. rev-vdW-DF2 made the structures and vibrations, from starts that learned potentials proposed, and r²SCAN+rVV10, optB88-vdW and RPBE are single points on those structures. optB88-vdW is close kin to rev-vdW-DF2, so their agreement shows little, and RPBE has no dispersion, so it binds large fragments too weakly. A star marks what is adsorbed. Each fragment is alone in its cell on a clean face, where a film that grows is crowded and rough. Energies are electronic, with no zero-point energy unless they say so. Against 9 binding energies of H, O and small molecules on Ru, Rh and Ir, derived from measurements, the mean absolute error was 0.33 eV (29% of the mean size) in rev-vdW-DF2, 0.49 (43%) in r²SCAN+rVV10, 0.33 (29%) in optB88-vdW and 0.29 (25%) in RPBE. In rev-vdW-DF2, all of them were too strong. RPBE's error is mostly that of NH₃ and two alkanes, which it binds too weakly or not at all. In rev-vdW-DF2, 7 differences between them of over 0.2 eV (0.61 on average) were 25% off, and 100% had the right sign. So rev-vdW-DF2 missed our pass mark (0.2 eV and 25%, with differences under 50% off and 85% right in sign). Trends between faces are barely tested. No measured case had a halogen, a precursor or a large ligand, or was on Mo or a compound. In all 26 whole reactions that were checked against tabulated enthalpies (of metal halides, carbonyls and RuO₄), all four methods put the way from the gaseous precursor to the film too far uphill, by a mean 1.6 to 1.9 eV a molecule (47% to 57% of the mean size). Their spread doesn't show this error, and how it's shared among the steps is unknown."], "members": [{"member": "CsCl-type RuSi(110)", "rev-vdW-DF2": 0.32, "r²SCAN+rVV10": 0.35, "optB88-vdW": 0.33, "RPBE": 0.35}, {"member": "Ru(0001)", "note": "Ru(CO)2* has a ligand that touches its Ru only by another atom than the usual C, which is 2.55 Å away.", "rev-vdW-DF2": -0.51, "r²SCAN+rVV10": -0.62, "optB88-vdW": -0.36, "RPBE": -0.14}, {"member": "RuAl(100)", "rev-vdW-DF2": -0.35, "r²SCAN+rVV10": -0.25, "optB88-vdW": -0.38, "RPBE": -0.52}, {"member": "RuAl(110)", "rev-vdW-DF2": -0.02, "r²SCAN+rVV10": -0.02, "optB88-vdW": -0.01, "RPBE": 0.08}], "agreement": {"margin": 0.05, "all methods but RPBE": {"on_each_member's_sign": {"agree": 3, "disagree": 0, "too_close_to_tell": 1}, "on_each_pair's_order": {"agree": 5, "disagree": 0, "too_close_to_tell": 1}}, "all methods": {"on_each_member's_sign": {"agree": 3, "disagree": 0, "too_close_to_tell": 1}, "on_each_pair's_order": {"agree": 5, "disagree": 1}}, "r²SCAN+rVV10 against rev-vdW-DF2": {"on_each_member's_sign": {"agree": 3, "disagree": 0, "too_close_to_tell": 1}, "on_each_pair's_order": {"agree": 6, "disagree": 0}, "mean_difference": 0.005, "mean_absolute_difference_as_percent_of_the_mean_size": 20.0, "mean_absolute_difference_in_changes_between_members_as_percent_of_their_mean_size": 23.4}, "optB88-vdW against rev-vdW-DF2": {"on_each_member's_sign": {"agree": 3, "disagree": 0, "too_close_to_tell": 1}, "on_each_pair's_order": {"agree": 5, "disagree": 0, "too_close_to_tell": 1}, "mean_difference": 0.035, "mean_absolute_difference_as_percent_of_the_mean_size": 16.7, "mean_absolute_difference_in_changes_between_members_as_percent_of_their_mean_size": 19.1}, "RPBE against rev-vdW-DF2": {"on_each_member's_sign": {"agree": 3, "disagree": 0, "too_close_to_tell": 1}, "on_each_pair's_order": {"agree": 5, "disagree": 1}, "mean_difference": 0.0825, "mean_absolute_difference_as_percent_of_the_mean_size": 55.8, "mean_absolute_difference_in_changes_between_members_as_percent_of_their_mean_size": 59.9}}}, {"quantity": "the barrier, as the rise from the reactants to the highest of them, the top and the products, in eV", "methods_and_checks": ["Plane-wave PAW DFT. rev-vdW-DF2 made the structures and vibrations, from starts that learned potentials proposed, and r²SCAN+rVV10, optB88-vdW and RPBE are single points on those structures. optB88-vdW is close kin to rev-vdW-DF2, so their agreement shows little, and RPBE has no dispersion, so it binds large fragments too weakly. A star marks what is adsorbed. Each fragment is alone in its cell on a clean face, where a film that grows is crowded and rough. Energies are electronic, with no zero-point energy unless they say so. Against 15 barriers of small molecules on Ru, Rh, Ir and NiAl, derived from measurements (three are those of functionals that match molecular beams, one of them RPBE), the mean absolute error was 0.41 eV (46% of the mean size) in rev-vdW-DF2, 0.50 (55%) in r²SCAN+rVV10, 0.35 (39%) in optB88-vdW and 0.16 (18%) in RPBE. On average rev-vdW-DF2 put the 7 from the gas 0.56 eV (77%) too low, the 5 splittings on the surface 0.29 eV (31%) too low and the 3 recombinations 0.28 eV (22%) too high. In rev-vdW-DF2, 29 differences between them of over 0.2 eV (0.87 on average) were 58% off, and 86% had the right sign. So rev-vdW-DF2 missed our pass mark (0.2 eV and 25%, with differences under 50% off and 85% right in sign). RPBE met it. Trends between faces are barely tested. No measured case had a halogen, a precursor or a large ligand, or was on Mo or a silicide. In all 26 whole reactions that were checked against tabulated enthalpies (of metal halides, carbonyls and RuO₄), all four methods put the way from the gaseous precursor to the film too far uphill, by a mean 1.6 to 1.9 eV a molecule (47% to 57% of the mean size). Their spread doesn't show this error, and how it's shared among the steps is unknown."], "members": [{"member": "CsCl-type RuSi(110)", "note": "The saddle's mode hardly changes the reacting Ru–Cl distance, so it's mainly another motion, such as a turn, a slide or an approach to the slab.", "rev-vdW-DF2": 0.35, "r²SCAN+rVV10": 0.38, "optB88-vdW": 0.33, "RPBE": 0.4}, {"member": "Ru(0001)", "note": "Ru(CO)2* has a ligand that touches its Ru only by another atom than the usual C, which is 2.55 Å away.", "rev-vdW-DF2": 0.07, "r²SCAN+rVV10": 0.07, "optB88-vdW": 0.09, "RPBE": 0.09}, {"member": "RuAl(100)", "rev-vdW-DF2": 0.2, "r²SCAN+rVV10": 0.27, "optB88-vdW": 0.19, "RPBE": 0.15}, {"member": "RuAl(110)", "rev-vdW-DF2": 0.39, "r²SCAN+rVV10": 0.44, "optB88-vdW": 0.37, "RPBE": 0.48}], "agreement": {"margin": 0.05, "all methods but RPBE": {"on_each_member's_sign": {"agree": 4, "disagree": 0}, "on_each_pair's_order": {"agree": 5, "disagree": 0, "too_close_to_tell": 1}}, "all methods": {"on_each_member's_sign": {"agree": 4, "disagree": 0}, "on_each_pair's_order": {"agree": 5, "disagree": 0, "too_close_to_tell": 1}}, "r²SCAN+rVV10 against rev-vdW-DF2": {"on_each_member's_sign": {"agree": 4, "disagree": 0}, "on_each_pair's_order": {"agree": 5, "disagree": 0, "too_close_to_tell": 1}, "mean_difference": 0.0375, "mean_absolute_difference_as_percent_of_the_mean_size": 14.9, "mean_absolute_difference_in_changes_between_members_as_percent_of_their_mean_size": 20.7}, "optB88-vdW against rev-vdW-DF2": {"on_each_member's_sign": {"agree": 4, "disagree": 0}, "on_each_pair's_order": {"agree": 5, "disagree": 0, "too_close_to_tell": 1}, "mean_difference": -0.0075, "mean_absolute_difference_as_percent_of_the_mean_size": 6.9, "mean_absolute_difference_in_changes_between_members_as_percent_of_their_mean_size": 11.7}, "RPBE against rev-vdW-DF2": {"on_each_member's_sign": {"agree": 4, "disagree": 0}, "on_each_pair's_order": {"agree": 5, "disagree": 0, "too_close_to_tell": 1}, "mean_difference": 0.0275, "mean_absolute_difference_as_percent_of_the_mean_size": 20.8, "mean_absolute_difference_in_changes_between_members_as_percent_of_their_mean_size": 40.5}}}]}